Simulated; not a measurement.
{"formula": "La2O2Te", "space_group": "I4/mmm", "property": "lattice thermal conductivity", "of": {"temperature_K": 300}, "method": {"name": "the phonons' Boltzmann equation with three-phonon, four-phonon and isotope scattering, and wave-like tunnelling between branches, on forces from r²SCAN", "program": "The DFT code, phono3py 4.13 and FourPhonon 1.3, with our own scripts for the force constants", "known_error": "In our test of r²SCAN near 300 K on 44 crystals that are bonded in three dimensions, it lay typically 13% above single crystals' measured values and 50% above polycrystals', and one in ten was off by a factor of 2."}, "notes": ["The conductivity is a mean over directions, for the perfect lattice as it is at 0 K, whether or not that survives to this temperature.", "The force constants were fitted to the forces in 102 randomly displaced supercells, with Born charges found by perturbation theory with r²SCAN.", "The strongest bonds set the cubic forces' share, which says little of a loosely held atom.", "The carriers' medians are weighted by the heat that each mode carries, and that of the free path needn't be the product of the other two. These medians follow whichever modes still carry the heat, so more scattering can raise them.", "The carriers' speed along a direction is only its part that way, and the figures that name no direction are of the mean.", "Branches are counted from the lowest at each wavevector.", "The phonons' mesh has 2,890 wavevectors, and a listed mode's share of the heat is that of all its equivalent wavevectors together. The modes nearest Γ also stand for the longer waves that the mesh misses, so their shares, and those of the lowest frequencies, depend on the mesh.", "Tunnelling between branches is in the conductivity, and is left out of the shares of the heat and of the medians.", "The grains' walls are taken to scatter every phonon. The values by axis within one grain have the bulk crystal's tunnelling.", "Wavevectors q are in the reciprocal axes of the conventional cell.", "The values leave out spin–orbit coupling.", "The remaining notes are on the crystal's structure and ground state.", "The gap in r²SCAN is typically 20 to 30% too narrow, by our tests.", "With spin–orbit coupling a gap in r²SCAN is usually too narrow, so it needn't be nearer the real one than the gap without."], "structure": {"cell": {"a": 4.131, "c": 13.159}, "sites": [["La", "4e", 0, 0, 0.3409], ["O", "4d", 0, 0.5, 0.25], ["Te", "2a", 0, 0, 0]], "relaxed_in": "r²SCAN", "starting_structure": "a measured one from the Crystallography Open Database"}, "values": {"conductivity_W_per_m_K": 7.8, "conductivity_by_axis_W_per_m_K": {"a": 9.7, "b": 9.7, "c": 4.0}, "isotopically_pure_conductivity_W_per_m_K": 7.9, "conductivity_in_100_nm_grains_W_per_m_K": 5.6, "conductivity_by_axis_within_one_100_nm_grain_W_per_m_K": {"a": 7.1, "b": 7.1, "c": 2.5}, "frequency_below_which_heat_is_carried_in_100_nm_grains_cm-1": {"50%": 76, "90%": 339}, "percent_of_heat_by_the_lowest_three_branches_in_100_nm_grains": 56, "lattice_thermal_diffusivity_mm2_per_s": 4.7, "isochoric_heat_capacity_MJ_per_m3_K": 1.65, "heat_carriers": {"median_free_path_nm": 25, "median_speed_km_per_s": 2.3, "median_lifetime_ps": 12, "percent_of_heat_capacity_that_carries_half_the_heat": 4.5}, "heat_carriers_along_the_best_direction": {"median_speed_km_per_s": 1.7, "median_lifetime_ps": 11, "percent_of_heat_capacity_that_carries_half_the_heat": 3.7}, "heat_carriers_along_the_worst_direction": {"median_speed_km_per_s": 1.7, "median_lifetime_ps": 21, "percent_of_heat_capacity_that_carries_half_the_heat": 0.58}, "frequency_below_which_heat_is_carried_cm-1": {"50%": 65, "90%": 325}, "percent_of_heat_by_frequency_cm-1": {"0 to 50": 33, "50 to 100": 43, "100 to 150": 8, "150 to 200": 2, "200 to 250": 0, "250 to 300": 1, "300 to 350": 7, "350 to 400": 3, "over 400": 2}, "percent_of_heat_by_branch": {"1": 15, "2": 30, "3": 21, "4": 7, "5": 4, "6": 4, "7 to 15": 20}, "modes_that_carry_the_most_heat": [{"branch": 3, "at": "q = (1/17, 0, 0)", "equivalent_wavevectors": 4, "frequency_cm-1": 23, "speed_km_per_s": 4.7, "lifetime_ps": 110, "percent_of_heat": 3.2}, {"branch": 2, "at": "q = (1/17, 0, 1/5)", "equivalent_wavevectors": 8, "frequency_cm-1": 18, "speed_km_per_s": 2.6, "lifetime_ps": 150, "percent_of_heat": 2.3}, {"branch": 2, "at": "q = (1/17, 1/17, 0)", "equivalent_wavevectors": 4, "frequency_cm-1": 20, "speed_km_per_s": 2.9, "lifetime_ps": 240, "percent_of_heat": 2.2}, {"branch": 3, "at": "q = (0, 0, 1/5)", "equivalent_wavevectors": 2, "frequency_cm-1": 21, "speed_km_per_s": 4.0, "lifetime_ps": 98, "percent_of_heat": 1.1}, {"branch": 3, "at": "q = (2/17, 0, 0)", "equivalent_wavevectors": 4, "frequency_cm-1": 45, "speed_km_per_s": 4.4, "lifetime_ps": 59, "percent_of_heat": 1.1}, {"branch": 3, "at": "q = (2/17, 0, 1/5)", "equivalent_wavevectors": 8, "frequency_cm-1": 46, "speed_km_per_s": 4.2, "lifetime_ps": 33, "percent_of_heat": 1.0}, {"branch": 3, "at": "q = (2/17, 1/17, 1/5)", "equivalent_wavevectors": 16, "frequency_cm-1": 49, "speed_km_per_s": 3.8, "lifetime_ps": 21, "percent_of_heat": 1.0}, {"branch": 2, "at": "q = (1/17, 0, 0)", "equivalent_wavevectors": 4, "frequency_cm-1": 13, "speed_km_per_s": 2.7, "lifetime_ps": 100, "percent_of_heat": 1.0}], "heat_capacity_weighted_anharmonic_linewidth_percent_of_frequency": 1.6, "cubic_forces_at_classical_thermal_displacements_percent_of_harmonic": 14, "four_phonon_percent_of_heat_carrying_phonons_scattering": 13, "tunnelling_percent_of_conductivity": 1}, "ground_state": {"method": "r²SCAN", "program": "dft", "energy_above_hull_meV_per_atom": 0, "magnetic_order": "none"}, "notes_on_the_results": {"notes": ["The conductivity would be 20% higher without four-phonon scattering, and 6% lower in the relaxation-time approximation.", "Our own correction for the longest sound waves, which phono3py's mesh samples poorly, gives 5% of the conductivity.", "By the fitted force constants, the lowest optical mode at Γ is 72 cm⁻¹, moving the atoms mostly perpendicular to c, with 71% of its kinetic energy on Te and 28% on La; and the lowest mode of the waves that double the cell, at the zone-boundary point q = (0, 0, 1), is 35 cm⁻¹, moving the atoms mostly perpendicular to c, with 91% of its kinetic energy on La. Under 40 cm⁻¹ the fit can be off by tens of cm⁻¹, and can hide a weak instability.", "A separate calculation of its harmonic spectrum, by frozen waves, found no imaginary mode at its own wavevectors."]}, "run_times": {"this_property": ["Drawing of randomly displaced supercells: 1 s on 4 vCPUs (AMD EPYC).", "r²SCAN single point, 106 runs: from 11 s (20 atoms, 12 k-points) to 39 s (25 atoms, 12 k-points) on 4 vCPUs (AMD EPYC), summing to 35 min.", "r²SCAN DFPT permittivity and Born charges with their ground state (5 atoms, 147 k-points, further k-points of its own for the field's response): 31 s on 4 vCPUs (AMD EPYC).", "phono3py and FourPhonon, phonon Boltzmann transport with three-phonon scattering and randomly sampled four-phonon processes, after a fit of force constants to given forces (5 atoms, 2,890 three-phonon q-points): 3.0 min on 16 vCPUs (AMD EPYC).", "Together these used 3.2 vCPU-hours."]}}